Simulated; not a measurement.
{"formula": "Ca2Pt7ZnP3", "space_group": "I-4m2", "property": "orbital make-up of the electronic states", "method": {"name": "r²SCAN, with Löwdin's projections of the states", "program": "our DFT code", "known_error": "In our tests on 61 crystals, our DFT code and VASP agreed within 0.05 eV on a centre and 1 point on a share nine times in ten, but another choice of orbitals often changes a share by 10 to 60% of itself, and typically moves a centre by 0.1 eV, or by 0.3 for an early metal's d and 0.7 for a metal's p."}, "notes": ["Our DFT code projects the states on free atoms' orbitals, made orthogonal by Löwdin's method, and our own script averages over energy, so counts and shares are approximate.", "A shell's centre is the mean energy of the middle 80% of its filled states, over all its element's atoms, and its marks are the means around their 10% and 90% points. Its count includes its share of the bonds, so a formally empty shell has one too.", "In our tests against measurement (in arXiv:1505.05245 and arXiv:2007.11150), r²SCAN put the d states of Zn and Cd 1.6 to 3.2 eV too high.", "Energies are from the Fermi level, and states are counted down to −12 eV, or −17 for Zn 3d and P 3p. A shell may have gaps between its marks, so its centre is a mean and needn't be a level. Weight in a distant band can pull a mark far out, and the centre too.", "Densities of states are of both spins, and are converged to about 5%, except beside narrow peaks and in dips. Those at the Fermi level are averaged over about 0.1 eV, so beside a steep edge they take in its tail.", "The rest of the states lies in shells that aren't named, such as most elements' outer s, or in no orbital, as between the atoms. Most metals' empty p shells aren't projected on, so their neighbours' counts and shares take in part of that weight.", "The empty d shell of Ca is projected on for the shares, and not for the counts.", "The d shell of Ca is wide enough to take in part of the neighbours' states, so its weight at the Fermi level can be too high.", "These states are calculated without spin–orbit coupling, which would split Pt 5d."], "structure": {"cell": {"a": 4.02, "c": 26.803}, "sites": [["Ca", "4e", 0, 0, 0.335], ["Pt", "2a", 0, 0, 0], ["Pt", "4e", 0, 0, 0.2072], ["Pt", "4f", 0, 0.5, 0.0726], ["Pt", "4f", 0, 0.5, 0.5743], ["Zn", "2b", 0, 0, 0.5], ["P", "2c", 0, 0.5, 0.25], ["P", "4e", 0, 0, 0.122]], "relaxed_in": "r²SCAN", "starting_structure": "a calculated one, made by putting other elements into a structure from the Materials Project or the Crystallography Open Database and relaxing it with the learned potential PET-OMat"}, "values": {"filled_shells": {"Pt 5d": {"electrons_per_atom": 9.0, "centre_eV": -3.74, "lower_mark_eV": -6.3, "upper_mark_eV": -1.6}, "Zn 3d": {"electrons_per_atom": 10.0, "centre_eV": -7.17, "lower_mark_eV": -7.5, "upper_mark_eV": -6.2}, "P 3p": {"electrons_per_atom": 3.8, "centre_eV": -4.96, "lower_mark_eV": -7.5, "upper_mark_eV": -0.9}}, "states_at_the_fermi_level_per_eV_per_atom": 0.29, "mean_states_per_eV_per_atom_in_ranges_from_the_fermi_level": {"−1.5 to 0 eV": 0.46, "−0.3 to 0 eV": 0.29, "0 to 0.3 eV": 0.29, "0 to 1.5 eV": 0.3}, "shares_at_the_fermi_level_percent": {"Pt 5d": 46, "P 3p": 26, "Ca 3d": 7, "the rest": 20}, "states_at_the_fermi_level_per_eV_per_atom_of_its_element": {"Ca 3d": 0.14, "Pt 5d": 0.25, "Zn 3d": 0.005, "P 3p": 0.33}}, "ground_state": {"method": "r²SCAN", "program": "our DFT code", "energy_above_hull_meV_per_atom": 0, "magnetic_order": "none"}, "notes_on_the_results": {"notes": ["Within 1.5 eV of the Fermi level the density of states, per eV and atom and averaged over about 0.1 eV, is highest (0.67) at −1.15 eV. Within 1.5 eV of the Fermi level it is lowest (0.27) at +1.20 eV."]}, "run_times": {"this_property": ["Our DFT code, r²SCAN single point with density of states, 2 runs (13 atoms, 9×9×9 k-mesh, 17×17×17 k-mesh for the density of states): 93 s to 1.7 min each on 16 vCPUs (AMD EPYC).", "Of these, the runs added for the analysis of the shells (methods run: r²SCAN) used 27 vCPU-minutes.", "Of these, the runs added for the analysis of the Fermi level (methods run: r²SCAN) used 25 vCPU-minutes.", "A calculation may also rest on runs that weren't added for it."]}}